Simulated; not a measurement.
{"material": "P6₃/mmc TiSe(10-10) on I4₁/amd TiO₂(101)", "family": "metals on semiconductors and insulators", "design": {"substrate": "TiO2 I4_1/amd", "film": "TiSe", "fit": 1}, "method": "One abrupt interface between two stoichiometric slabs in vacuum, at 0 K, with the film strained to the substrate. Indices are on the axes of each space group's standard setting. Each crystal was relaxed beforehand in r²SCAN+rVV10 in VASP. The learned potential PET-MAD ranked its faces and endings, and with D3 chose the arrangement, and but for magnetic metals and some other magnets set the film's thinning and inner displacements and each slab's far face, which DFT holds as they are. r²SCAN+rVV10 in our DFT code (PAW, 480 eV, dipole correction) relaxed up to 6 Å on each side of the interface, and the same atoms of each slab alone, for up to three pairs of endings. The values are those of the pair with the highest work of separation less the cost of its two cuts, which is the potential's less what the bare slabs gain in DFT. Band edges are those of the unstrained bulk crystals in HSE06, plus any spin–orbit shift from r²SCAN in VASP, lined up by the atoms' potentials in each slab's middle, and followed to the interface along any field there.", "check_against_measurements": {"summary": "The barriers were compared with published measurements on 249 pairs, whatever face was measured and with a pair's two barriers related by its measured gap, and were 0.45 eV off for electrons and 0.53 for holes (root mean square), with the largest misses on wide gaps. Their differences between two substrates under one metal beat predicting none, though for electrons only narrowly without the gaps of over 5 eV, but those between two metals on one substrate didn't: they were 0.44 eV off against 0.38, though 70% of those measured at 0.2 eV or more had the right sign. The works were compared with those of 62 pairs, mostly from liquid drops on ceramics or glass and then raised by 28% (the median by which the solid metals' calculated surface energies exceed their liquids' measured surface tensions), and were 0.76 J/m² too high on average, most of all on nitrides, SiC and diamond, and their differences were worse than predicting none (1.04 against 0.54 J/m²). The dipole is unchecked. Where two metals' barriers were calculated to differ by 0.65 eV or more, the measured difference was typically a third of that, so a ranking of metals is the calculation's, and may not hold in real contacts. The 25 electron barriers that were calculated at 0.6 eV or less, with 1.5 eV or more for holes, were 0.5 eV too low on average. About a fifth of the library was added after this comparison: most of its magnets, ordered alloys and semimetals, every crystal of over 24 atoms, and those with Pr, Nd or a noble gas. Eleven electron barriers with those metals, seven of them Cr's, were then 0.77 eV off, or 0.43 without Cr on BN, which was 2.2 eV too low. Three more were stopped unfinished.", "properties": {"electron barrier": {"bar": "missed, with an error in a change of substrate of 0.63 eV, against a bar of 0.40 and 1.31 for predicting no change", "least_change_taken_as_resolved": "0.65 eV"}, "hole barrier": {"bar": "missed, with an error in a change of substrate of 0.80 eV, against a bar of 0.40 and 1.71 for predicting no change", "least_change_taken_as_resolved": "0.8 eV"}}, "failed": {"a barrier's change between two metals on one substrate": "an error of 0.44 eV, against a bar of 0.40 and 0.38 for predicting no change", "work of separation": "an error in a change of 1.04 J/m², against a bar of 0.45 and 0.54 for predicting no change"}}, "known_limit": "Against measurements of liquid metals on crystals with a gap, this method's works of separation did worse than predicting no change. They are those of ideal, clean faces, and can be many times the measured ones, above all on diamond, SiC and nitrides. Our DFT code often warns that a k-mesh, which is shifted off Γ, lacks the crystal's symmetry. For 107 bulk crystals with that warning, the HSE06 gaps were within 0.1 eV of VASP's. Its effect on the slabs is untested.", "warnings": ["Nothing tests how far the two crystals would react in time, or whether this interface could be grown. Other faces, endings or oxygen contents can give very different values."], "caution": "Some of these results are doubtful; see the notes after them.", "substrate": {"formula": "TiO2", "space_group": "I4_1/amd", "lattice_lengths_A": [3.785, 3.785, 9.516], "face": "(101)", "cells_in_the_ending": 1, "outer_planes_before_relaxing": "O, TiO at 0.8 Å, TiO at 1.5 Å, O at 2.3 Å", "on_the_relaxed_bare_face": "each element's outermost atom lies at a depth of 0.0 Å for O and 0.8 Å for Ti", "hse06_gap_eV": 3.59, "r2scan_rvv10_gap_without_spin_orbit_coupling_eV": 2.48, "spin_orbit_coupling_included": false, "bare_ionisation_energy_eV": 8.53, "bare_electron_affinity_eV": 4.94}, "film": {"formula": "TiSe", "space_group": "P6_3/mmc", "lattice_lengths_A": [3.415, 3.415, 6.753], "face": "(10-10)", "cells_in_the_ending": 1, "outer_planes_before_relaxing": "Se, Ti₂ at 1.0 Å, Se at 2.0 Å, Se at 3.0 Å", "on_the_relaxed_bare_face": "each element's outermost atom lies at a depth of 0.0 Å for Se and 1.2 Å for Ti", "note": "The lattice lengths are the unstrained crystal's, and the bare levels the strained film's.", "bare_work_function_eV": 4.01}, "fit": "4 cells of TiSe(10-10) on 5 of TiO₂(101), with [1-213] along [1-3-1], in 96.9 Å² and 244 atoms; the film is strained by +4.2% and +0.9% in the plane and −1.7% along its normal", "values": {"electron_barrier_eV": 0.08, "hole_barrier_eV": 3.52, "work_of_separation_J_per_m2": 0.87, "shortest_distance_across_A": 1.82, "interface_dipole_eV": -1.01}, "standard_errors": {"electron_barrier_eV": 0.2, "hole_barrier_eV": 0.2, "interface_dipole_eV": 0.2}, "definitions": {"electron_barrier_eV": "The substrate's conduction edge less the Fermi level.", "hole_barrier_eV": "The Fermi level less the substrate's valence edge.", "work_of_separation_J_per_m2": "The energy to part the interface into two relaxed slabs, with the film still strained.", "shortest_distance_across_A": "The shortest distance between an atom of the substrate and one of the film.", "interface_dipole_eV": "How far joining raises the film's levels against the substrate's, from where a common vacuum level puts them.", "standard_errors": "Rough allowances for tied endings, a field in a slab, charge in r²SCAN's bands or a semimetal's gap on the k-mesh. They aren't statistical, and leave out the method's own error."}, "search": ["the learned potential PET-MAD, with D3's dispersion, relaxed 32 placings, and has a work of separation of 0.93 J/m² for this one", "TiO₂ ends, before relaxing and in one cell of its face, in O, TiO at 0.8 Å, TiO at 1.5 Å, O at 2.3 Å", "TiSe ends, before relaxing and in one cell of its face, in Se, Ti₂ at 1.0 Å, Se at 2.0 Å, Se at 3.0 Å"], "other_endings": [], "bonding": "shortest distance across 1.82 Å (Ti–O, the film's atom first); contacts within 1.17 times their covalent radii and 0.7 Å of both atoms' shortest: Ti–O 7.2 per nm² at 1.82–2.10 Å, Se–Ti 3.1 per nm² at 2.55–3.23 Å", "structure": {"cell_A": [[-5.678, -5.121, 0.0], [7.571, -10.242, 0.0], [0.0, 0.0, 46.08]], "symbols": "O Ti O O Ti O O Ti O O Ti O O Ti O O Ti O O Ti O O Ti O O Ti O O Ti O O Ti O O Ti O O Ti O O Ti O O Ti O O Ti O O Ti O O Ti O O Ti O O Ti O O Ti O O Ti O O Ti O O Ti O O Ti O O Ti O O Ti O O Ti O O Ti O O Ti O O Ti O O Ti O O Ti O O Ti O O Ti O O Ti O O Ti O O Ti O O Ti O O Ti O O Ti O O Ti O O Ti O O Ti O O Ti O O Ti O O Ti O O Ti O O Ti O O Ti O O Ti O O Ti O O Ti O O Ti O O Ti O O Ti O O Ti O O Ti O O Ti O O Ti O Se Ti Ti Se Se Ti Ti Se Se Ti Ti Se Se Ti Ti Se Se Ti Ti Se Se Ti Ti Se Se Ti Ti Se Se Ti Ti Se Se Ti Ti Se Se Ti Ti Se Se Ti Ti Se Se Ti Ti Se Se Ti Ti Se Se Ti Ti Se Se Ti Ti Se Se Ti Ti Se", "substrate_atoms": 180, "positions_from_the_learned_potential_A": [[-0.0, -9.29, 7.04], [-0.0, -7.68, 7.9], [1.89, -7.18, 7.68], [-0.0, -5.73, 8.45], [1.88, -5.35, 8.47], [-0.0, -8.62, 9.41], [1.89, -5.74, 10.5], [0.0, -9.1, 11.3], [1.89, -8.7, 11.43], [-0.0, -7.22, 11.98], [1.89, -6.86, 12.13], [-0.0, -10.13, 12.86], [1.89, -7.19, 14.03], [1.89, -5.34, 14.77], [1.89, -10.1, 14.91], [-0.0, -8.62, 15.5], [1.89, -8.26, 15.65], [1.89, -6.41, 16.38], [1.89, -8.59, 17.55], [1.89, -6.74, 18.28], [-0.0, -6.38, 18.43], [-0.0, -10.02, 19.02], [1.89, -9.65, 19.16], [1.89, -7.81, 19.9], [1.89, -9.99, 21.07], [1.89, -8.14, 21.8], [-0.01, -7.81, 21.99], [1.9, -6.31, 22.53], [0.0, -5.86, 22.7], [1.87, -9.21, 23.4], [0.06, -6.33, 24.64], [1.85, -9.5, 25.17], [-0.01, -9.38, 25.47], [1.91, -7.79, 26.09], [-0.02, -7.45, 26.31], [-0.14, -5.68, 27.2], [-1.9, -4.17, 7.04], [-1.9, -2.56, 7.9], [-0.0, -2.06, 7.68], [5.68, -10.85, 8.45], [-0.01, -0.23, 8.47], [-1.89, -3.5, 9.41], [-0.0, -0.62, 10.5], [-1.89, -3.98, 11.3], [0.0, -3.58, 11.43], [-1.89, -2.1, 11.98], [-0.0, -1.74, 12.13], [-1.89, -5.01, 12.86], [-0.0, -2.07, 14.03], [-0.0, -0.22, 14.77], [-0.0, -4.98, 14.91], [-1.89, -3.5, 15.5], [-0.0, -3.13, 15.65], [-0.0, -1.29, 16.38], [-0.0, -3.47, 17.55], [-0.0, -1.62, 18.28], [5.68, -11.5, 18.43], [-1.89, -4.9, 19.02], [-0.0, -4.53, 19.16], [-0.0, -2.69, 19.9], [-0.0, -4.87, 21.07], [-0.0, -3.02, 21.8], [-1.9, -2.66, 21.97], [-0.02, -1.16, 22.54], [5.7, -11.07, 22.62], [0.02, -4.11, 23.45], [5.74, -11.4, 24.79], [0.04, -4.69, 25.49], [-1.85, -4.16, 25.43], [0.02, -2.75, 26.59], [-1.92, -2.47, 26.15], [-2.16, -2.6, 28.0], [3.78, -9.29, 7.04], [3.78, -7.68, 7.9], [-0.0, -12.3, 7.68], [3.78, -5.73, 8.45], [-0.01, -10.47, 8.47], [3.78, -8.62, 9.41], [-0.0, -10.86, 10.5], [3.79, -9.1, 11.3], [5.68, -8.7, 11.43], [3.79, -7.22, 11.98], [-0.0, -11.98, 12.13], [3.79, -10.13, 12.86], [-0.0, -12.31, 14.03], [-0.0, -10.47, 14.77], [5.68, -10.1, 14.91], [3.79, -8.62, 15.5], [5.68, -8.26, 15.65], [-0.0, -11.53, 16.38], [5.68, -8.59, 17.55], [-0.0, -11.86, 18.28], [3.79, -6.38, 18.43], [3.79, -10.02, 19.02], [5.68, -9.65, 19.16], [5.68, -7.81, 19.9], [5.68, -9.99, 21.07], [5.68, -8.14, 21.8], [3.79, -7.81, 21.98], [0.01, -11.43, 22.53], [3.77, -5.94, 22.61], [5.67, -9.22, 23.41], [3.8, -6.37, 24.57], [5.66, -9.55, 25.19], [3.76, -9.32, 25.41], [5.64, -7.86, 26.17], [3.78, -7.41, 26.06], [3.73, -5.69, 27.04], [1.89, -4.17, 7.04], [1.89, -2.56, 7.9], [-1.89, -7.18, 7.68], [-3.79, -5.73, 8.45], [-1.9, -5.35, 8.47], [1.89, -3.5, 9.41], [-1.89, -5.74, 10.5], [1.9, -3.98, 11.3], [-1.89, -8.7, 11.43], [-3.79, -7.22, 11.98], [-1.89, -6.86, 12.13], [1.89, -5.01, 12.86], [-1.89, -7.19, 14.03], [-1.89, -5.34, 14.77], [-1.89, -10.1, 14.91], [1.89, -3.5, 15.5], [-1.89, -8.26, 15.65], [-1.89, -6.41, 16.38], [-1.89, -8.59, 17.55], [-1.89, -6.74, 18.28], [-3.79, -6.38, 18.43], [1.89, -4.9, 19.02], [-1.89, -9.65, 19.16], [-1.89, -7.81, 19.9], [-1.89, -9.99, 21.07], [-1.89, -8.14, 21.8], [1.89, -2.66, 21.96], [-1.89, -6.3, 22.58], [-3.76, -5.93, 22.64], [-1.94, -9.26, 23.43], [-3.89, -6.34, 24.59], [-1.89, -9.6, 25.28], [1.86, -4.15, 25.55], [-1.87, -7.78, 25.94], [-3.79, -7.39, 26.16], [-3.67, -5.49, 26.95], [1.89, -14.41, 7.04], [1.89, -12.8, 7.9], [3.78, -12.3, 7.68], [1.89, -10.85, 8.45], [3.78, -10.47, 8.47], [1.89, -13.74, 9.41], [3.78, -10.86, 10.5], [1.9, -14.22, 11.3], [-3.79, -3.58, 11.43], [1.89, -12.34, 11.98], [3.79, -11.98, 12.13], [1.89, -15.25, 12.86], [3.79, -12.31, 14.03], [3.79, -10.47, 14.77], [-3.79, -4.98, 14.91], [1.89, -13.74, 15.5], [3.79, -13.38, 15.65], [3.79, -11.53, 16.38], [-3.79, -3.47, 17.55], [3.79, -11.86, 18.28], [1.89, -11.5, 18.43], [1.89, -15.14, 19.02], [-3.79, -4.53, 19.16], [3.79, -12.93, 19.9], [-3.79, -4.87, 21.07], [3.79, -13.26, 21.8], [1.9, -12.92, 21.98], [3.79, -11.43, 22.6], [1.89, -11.08, 22.6], [-3.76, -4.12, 23.41], [1.84, -11.39, 24.61], [-3.83, -4.5, 25.28], [1.88, -14.4, 25.4], [3.74, -12.92, 26.02], [1.86, -12.52, 26.03], [1.73, -11.37, 27.41], [0.8, -12.43, 39.04], [2.97, -11.67, 37.81], [1.93, -14.47, 37.82], [1.04, -1.55, 37.3], [2.46, -13.07, 35.91], [4.72, -12.07, 35.16], [-4.06, -5.11, 35.16], [-0.62, -0.91, 34.21], [0.8, -12.42, 33.15], [3.14, -11.58, 32.26], [1.86, -14.65, 32.23], [0.93, -1.52, 31.13], [2.62, -13.08, 30.15], [1.72, -10.84, 29.2], [5.82, -8.76, 29.84], [6.84, -10.32, 28.15], [-3.46, -3.46, 39.04], [-1.28, -2.7, 37.81], [-2.33, -5.51, 37.82], [-1.33, -7.95, 37.3], [-1.8, -4.11, 35.91], [0.46, -3.11, 35.16], [-0.75, -6.39, 35.16], [-2.98, -7.31, 34.21], [-3.43, -3.54, 33.14], [-1.25, -2.55, 32.13], [-2.39, -5.77, 32.23], [-1.31, -7.95, 31.25], [-1.81, -4.46, 30.09], [4.69, -11.65, 29.32], [-3.95, -5.44, 28.82], [-3.25, -7.89, 28.59], [-0.15, -4.75, 39.04], [2.03, -3.98, 37.81], [0.99, -6.79, 37.82], [1.98, -9.23, 37.3], [1.51, -5.39, 35.91], [-1.91, -9.51, 35.16], [2.56, -7.67, 35.16], [0.33, -8.59, 34.21], [-0.15, -4.76, 33.11], [2.1, -3.76, 32.32], [0.97, -7.06, 32.16], [1.94, -9.42, 31.44], [1.58, -5.37, 30.19], [-0.23, -2.53, 28.69], [-0.41, -6.39, 29.02], [0.31, -8.72, 28.49], [3.17, -6.03, 39.04], [-0.34, -10.38, 37.81], [4.3, -8.07, 37.82], [5.29, -10.51, 37.3], [4.82, -6.67, 35.91], [1.4, -10.79, 35.16], [5.87, -8.95, 35.16], [3.64, -9.87, 34.21], [3.11, -6.0, 33.18], [-0.37, -10.15, 32.41], [4.17, -8.21, 32.23], [5.29, -10.51, 31.45], [-0.79, -11.62, 30.28], [-1.94, -10.07, 28.71], [2.47, -7.7, 29.78], [3.77, -9.4, 28.44]], "relaxed_positions_A": [[-0.0, -9.29, 7.04], [-0.0, -7.68, 7.9], [1.89, -7.18, 7.68], [-0.0, -5.73, 8.45], [1.88, -5.35, 8.47], [-0.0, -8.62, 9.41], [1.89, -5.74, 10.5], [0.0, -9.1, 11.3], [1.89, -8.7, 11.43], [0.0, -7.22, 11.98], [1.89, -6.86, 12.13], [0.0, -10.13, 12.86], [1.89, -7.19, 14.03], [1.89, -5.34, 14.77], [1.89, -10.1, 14.91], [0.0, -8.62, 15.5], [1.89, -8.26, 15.65], [1.89, -6.41, 16.38], [1.89, -8.59, 17.55], [1.89, -6.74, 18.28], [0.0, -6.38, 18.43], [0.0, -10.02, 19.02], [1.89, -9.65, 19.16], [1.89, -7.81, 19.9], [1.89, -9.99, 21.07], [1.89, -8.14, 21.8], [-0.01, -7.78, 21.99], [1.89, -6.31, 22.55], [-0.0, -5.94, 22.64], [1.88, -9.2, 23.41], [0.07, -6.29, 24.67], [1.88, -9.5, 25.18], [0.01, -9.3, 25.47], [1.91, -7.78, 26.15], [-0.02, -7.4, 26.21], [-0.16, -5.95, 27.36], [-1.9, -4.17, 7.04], [-1.9, -2.56, 7.9], [-0.0, -2.06, 7.68], [5.68, -10.85, 8.45], [-0.01, -0.23, 8.47], [-1.89, -3.5, 9.41], [-0.0, -0.62, 10.5], [-1.89, -3.98, 11.3], [0.0, -3.58, 11.43], [-1.89, -2.1, 11.98], [0.0, -1.74, 12.13], [-1.89, -5.01, 12.86], [0.0, -2.07, 14.03], [0.0, -0.22, 14.77], [0.0, -4.98, 14.91], [-1.89, -3.5, 15.5], [0.0, -3.13, 15.65], [0.0, -1.29, 16.38], [0.0, -3.47, 17.55], [0.0, -1.62, 18.28], [5.68, -11.5, 18.43], [-1.89, -4.9, 19.02], [0.0, -4.53, 19.16], [0.0, -2.69, 19.9], [0.0, -4.87, 21.07], [0.0, -3.02, 21.8], [-1.9, -2.66, 22.0], [-0.02, -1.18, 22.57], [5.68, -11.07, 22.63], [0.03, -4.09, 23.48], [5.73, -11.38, 24.86], [0.05, -4.52, 25.28], [-1.85, -4.16, 25.46], [0.02, -2.79, 26.58], [-1.93, -2.46, 26.2], [-2.15, -2.62, 28.05], [3.78, -9.29, 7.04], [3.78, -7.68, 7.9], [-0.0, -12.3, 7.68], [3.78, -5.73, 8.45], [-0.01, -10.47, 8.47], [3.78, -8.62, 9.41], [-0.0, -10.86, 10.5], [3.79, -9.1, 11.3], [5.68, -8.7, 11.43], [3.79, -7.22, 11.98], [0.0, -11.98, 12.13], [3.79, -10.13, 12.86], [0.0, -12.31, 14.03], [0.0, -10.47, 14.77], [5.68, -10.1, 14.91], [3.79, -8.62, 15.5], [5.68, -8.26, 15.65], [0.0, -11.53, 16.38], [5.68, -8.59, 17.55], [0.0, -11.86, 18.28], [3.79, -6.38, 18.43], [3.79, -10.02, 19.02], [5.68, -9.65, 19.16], [5.68, -7.81, 19.9], [5.68, -9.99, 21.07], [5.68, -8.14, 21.8], [3.79, -7.81, 21.97], [0.0, -11.43, 22.56], [3.78, -5.95, 22.64], [5.67, -9.23, 23.42], [3.79, -6.36, 24.6], [5.63, -9.53, 25.2], [3.76, -9.29, 25.46], [5.62, -7.85, 26.22], [3.76, -7.36, 26.18], [3.8, -5.55, 26.98], [1.89, -4.17, 7.04], [1.89, -2.56, 7.9], [-1.89, -7.18, 7.68], [-3.79, -5.73, 8.45], [-1.9, -5.35, 8.47], [1.89, -3.5, 9.41], [-1.89, -5.74, 10.5], [1.9, -3.98, 11.3], [-1.89, -8.7, 11.43], [-3.79, -7.22, 11.98], [-1.89, -6.86, 12.13], [1.89, -5.01, 12.86], [-1.89, -7.19, 14.03], [-1.89, -5.34, 14.77], [-1.89, -10.1, 14.91], [1.89, -3.5, 15.5], [-1.89, -8.26, 15.65], [-1.89, -6.41, 16.38], [-1.89, -8.59, 17.55], [-1.89, -6.74, 18.28], [-3.79, -6.38, 18.43], [1.89, -4.9, 19.02], [-1.89, -9.65, 19.16], [-1.89, -7.81, 19.9], [-1.89, -9.99, 21.07], [-1.89, -8.14, 21.8], [1.89, -2.66, 21.96], [-1.89, -6.31, 22.6], [-3.79, -5.94, 22.65], [-1.92, -9.25, 23.42], [-3.88, -6.34, 24.62], [-1.87, -9.62, 25.26], [1.88, -4.13, 25.54], [-1.87, -7.77, 25.98], [-3.73, -7.37, 26.21], [-3.59, -5.5, 26.99], [1.89, -14.41, 7.04], [1.89, -12.8, 7.9], [3.78, -12.3, 7.68], [1.89, -10.85, 8.45], [3.78, -10.47, 8.47], [1.89, -13.74, 9.41], [3.78, -10.86, 10.5], [1.9, -14.22, 11.3], [-3.79, -3.58, 11.43], [1.89, -12.34, 11.98], [3.79, -11.98, 12.13], [1.89, -15.25, 12.86], [3.79, -12.31, 14.03], [3.79, -10.47, 14.77], [-3.79, -4.98, 14.91], [1.89, -13.74, 15.5], [3.79, -13.38, 15.65], [3.79, -11.53, 16.38], [-3.79, -3.47, 17.55], [3.79, -11.86, 18.28], [1.89, -11.5, 18.43], [1.89, -15.14, 19.02], [-3.79, -4.53, 19.16], [3.79, -12.93, 19.9], [-3.79, -4.87, 21.07], [3.79, -13.26, 21.8], [1.9, -12.91, 21.99], [3.79, -11.43, 22.62], [1.89, -11.08, 22.61], [-3.78, -4.12, 23.43], [1.84, -11.37, 24.68], [-3.84, -4.51, 25.28], [1.86, -14.41, 25.48], [3.74, -12.92, 26.06], [1.85, -12.53, 26.09], [1.74, -11.48, 27.54], [0.85, -12.45, 39.15], [3.02, -11.69, 37.92], [1.98, -14.5, 37.93], [1.08, -1.57, 37.41], [2.5, -13.1, 36.02], [4.76, -12.1, 35.27], [-4.02, -5.14, 35.27], [-0.57, -0.93, 34.32], [0.86, -12.43, 33.27], [3.16, -11.58, 32.38], [1.84, -14.67, 32.32], [0.98, -1.56, 31.23], [2.63, -13.09, 30.26], [1.71, -10.84, 29.29], [5.85, -8.8, 29.91], [6.95, -10.35, 28.25], [-3.41, -3.49, 39.15], [-1.24, -2.73, 37.92], [-2.28, -5.53, 37.93], [-1.28, -7.97, 37.41], [-1.75, -4.14, 36.02], [0.51, -3.13, 35.27], [-0.7, -6.42, 35.27], [-2.94, -7.33, 34.32], [-3.4, -3.58, 33.22], [-1.26, -2.61, 32.05], [-2.33, -5.81, 32.28], [-1.25, -7.99, 31.37], [-1.75, -4.49, 30.13], [4.71, -11.82, 29.46], [-3.88, -5.54, 28.83], [-3.27, -8.02, 28.62], [-0.1, -4.77, 39.15], [2.08, -4.01, 37.92], [1.03, -6.81, 37.93], [2.03, -9.25, 37.41], [1.56, -5.42, 36.02], [-1.86, -9.54, 35.27], [2.61, -7.7, 35.27], [0.38, -8.61, 34.32], [-0.12, -4.77, 33.2], [2.14, -3.8, 32.46], [1.02, -7.08, 32.24], [2.02, -9.38, 31.5], [1.62, -5.44, 30.33], [-0.15, -2.53, 28.65], [-0.36, -6.49, 29.23], [0.29, -8.8, 28.52], [3.21, -6.05, 39.15], [-0.29, -10.41, 37.92], [4.35, -8.09, 37.93], [5.34, -10.53, 37.41], [4.87, -6.7, 36.02], [1.45, -10.82, 35.27], [5.92, -8.98, 35.27], [3.69, -9.9, 34.32], [3.19, -6.03, 33.27], [-0.25, -10.2, 32.53], [4.28, -8.28, 32.32], [5.32, -10.54, 31.53], [-0.75, -11.67, 30.38], [-2.0, -10.27, 28.75], [2.48, -7.73, 29.69], [3.83, -9.57, 28.53]], "largest_force_eV_per_A": 0.078}, "notes_on_the_results": {"warnings": ["The Fermi level has reached r²SCAN's own conduction band, whose carriers hold it back, so the barriers are less sure. The edges are read just behind the relaxed atoms.", "The joined cell has rearranged, moving an atom of O in TiO₂ by 2.5 Å and an atom of Ti in TiSe by 1.2 Å, and another search could end elsewhere.", "The crystals have begun to react or mix, and the values include that. These atoms have lost at least half of their shortest bonds to their own crystal, and are bonded to the other: 3 O of TiO₂ (from Ti to Ti).", "The calculated cell of TiSe differs in shape from its measured one by over 5%, so the fit and the strains may not be the real crystal's."]}, "run_times": ["structure search with the learned potential PET-MAD and D3 (244 atoms): 700 s on 16 vCPUs (Intel Xeon).", "r²SCAN+rVV10 potentials and edges of a bulk crystal in our DFT code (6 atoms): 7 s on 16 vCPUs (Intel Xeon).", "HSE06 band edges of a bulk crystal in our DFT code (6 atoms): 8 s on 16 vCPUs (AMD EPYC).", "r²SCAN+rVV10 relaxation of a slab in our DFT code, 3 runs (64 to 244 atoms): 54 to 2,636 s each on 16 vCPUs (AMD EPYC, Intel Xeon).", "r²SCAN+rVV10 single point of a slab in our DFT code (244 atoms): 661 s on 60 vCPUs (Intel Xeon).", "r²SCAN+rVV10 single point of a slab in our DFT code, 2 runs (64 to 180 atoms): 142 to 324 s each on 16 vCPUs (AMD EPYC, Intel Xeon)."]}